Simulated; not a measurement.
{"formula": "Mg2Zr2Ag", "space_group": "I4/mmm", "property": "plasma frequency and Fermi velocity", "method": {"name": "r²SCAN", "program": "The DFT code and BoltzTraP2 26.3.1", "known_error": "In our tests on 28 metals, its plasma frequencies missed the measured ones by 13% in the median and were mostly too high, most of all in the magnets Fe and FeSn, at 1.7 and 2.6 times the measured."}, "notes": ["BoltzTraP2 interpolated the bands from 456 irreducible k-points. The sums over the Fermi surface are at 300 K, without spin–orbit coupling. The plasma frequency is Drude's, unscreened. All electrons are taken to have one mean free path λ, which isn't calculated. Correlations that make electrons heavier are left out."], "structure": {"cell": {"a": 3.136, "c": 21.47}, "sites": [["Mg", "4e", 0, 0, 0.4161], ["Zr", "4e", 0, 0, 0.1982], ["Ag", "2a", 0, 0, 0]], "relaxed_in": "r²SCAN", "starting_structure": "a calculated one from the Alexandria database"}, "values": {"plasma_frequency_eV": 4.39, "rms_fermi_velocity_1e5_m_per_s": 4.99, "resistivity_times_mean_free_path_1e-16_ohm_m2": 14.3, "lowest_plasma_frequency_eV": 3.64, "highest_plasma_frequency_eV": 4.72, "resistivity_times_mean_free_path_along_best_axis_1e-16_ohm_m2": 12.0, "resistivity_times_mean_free_path_along_worst_axis_1e-16_ohm_m2": 23.7}, "ground_state": {"method": "r²SCAN", "program": "dft", "energy_above_hull_meV_per_atom": 2, "magnetic_order": "none"}, "notes_on_the_results": {"notes": ["The plasma frequency is 4.72 eV in the ab plane and 3.64 along c, with a root mean square of 4.39. On their own k-mesh, these sums have 0.63 states per eV and atom at the Fermi level.", "The resistivity times λ is 12.0 × 10⁻¹⁶ Ω m² in the ab plane and 23.7 along c, with a harmonic mean of 14.3."]}, "run_times": {"this_property": ["r²SCAN single point with band energies, 4 runs (5 atoms, 400 k-points): from 11 s (bands at 72 k-points) to 30 s (bands at 320 k-points) on 4 vCPUs (AMD EPYC), summing to 71 s.", "r²SCAN single point with band energies (5 atoms, 400 k-points, bands at 456 k-points): 8 s on 16 vCPUs (AMD EPYC).", "BoltzTraP2, band interpolation and Boltzmann transport, 3 runs (5 atoms, 5 bands): from 8 s (72 irreducible k-points) to 10 s (198 irreducible k-points) on 4 vCPUs (AMD EPYC), summing to 26 s.", "Together these used 8.6 vCPU-minutes."]}}